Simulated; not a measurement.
{"material": "amorphous Sn₇₇Ga₁₂In₁₁ oxide", "family": "amorphous oxide semiconductors", "design": {"base": "Sn", "second": "In", "second_percent": 11, "third": "Ga", "third_percent": 12, "fourth": null, "fourth_percent": 0}, "nominal_atomic_percent": {"Ga": 4.16, "In": 3.81, "O": 65.34, "Sn": 26.69}, "method": "One cell of this glass, which learned potentials quenched from the melt and DFT then relaxed. One cell's values scatter about the glass's. Springs kept the hot anions from pairing. So fast a quench leaves more disorder than a real glass has, and the composition may really crystallise or unmix. VASP then calculated the cells in r²SCAN+rVV10 at one k-point, without spin. A cell counts as relaxed if no force is over 0.15 eV/Å. A learned potential proposes how the ions follow a strain or a field, and directions in which it slides are pinned. That can leave one cell's modulus a fifth too high. The moduli are Voigt's averages, an upper bound. Neighbours are counted within 1.32 times the cation's usual distance to its three nearest anions, and their means are over the cations. The mean bond length averages each kind of bond's median. The formation energy is from the elements' crystals and molecules, whose runs had their own cutoff and k-meshes, with no correction. The electrons' responses are plain r²SCAN's. ε∞ is from our DFT code, by perturbation theory on a 3×3×3 mesh, with the cells as VASP had relaxed them. The ions' part of κ is VASP's, with Born charges from a finite field at one k-point. The spectrum is VASP's, of independent electrons on a 3×3×3 mesh, with the empty bands raised by HSE06's shift. Tauc's line is fitted where α is 30,000 to 200,000 per cm, and no gap is given where it ends well below the cells' lowest transitions. The index is at 633 nm, from our DFT code's ε∞, with that spectrum's dispersion.", "check_against_measurements": {"summary": "Against measurements on dense films and bulk glasses of oxides and oxynitrides, this method's mean error, and its root-mean-square error in a change, were: density 1% low and 5% (45 cases); Young's modulus 18% low and 21% (29 cases); index 1% high and 3% (34 cases); dielectric constant κ 3% low and 37% (76 cases); Tauc gap 13% low and 23% (31 cases, and 1 with no value). Over amorphous materials of all sorts, they were 1% high and 2% for 50 bond lengths, and 1% high and 13% for 53 coordination numbers. No formation energy or thermal conductivity was compared. Those cases had ε∞ from VASP's finite field at one k-point, so the index and κ with our DFT code's ε∞ haven't been compared with measurements.", "properties": {"density": {"bar": "met", "least_change_taken_as_resolved": "12%"}, "Young's modulus": {"bar": "missed, with an error in a change of 21% (23% among films), against a bar of 11% and 64% for predicting no change", "least_change_taken_as_resolved": "26%"}, "refractive index": {"bar": "missed, with an error in a change of 4.1% among films, against a bar of 3.5% and 19% for predicting no change", "least_change_taken_as_resolved": "7%"}, "dielectric constant κ": {"bar": "missed, with an error in a change of 37% (45% among films), against a bar of 15% and 90% for predicting no change", "least_change_taken_as_resolved": "57%"}, "mean bond length": {"bar": "missed, with an error in a change of 2.7% among films, against a bar of 2% and 22% for predicting no change", "least_change_taken_as_resolved": "4%"}, "mean coordination number": {"bar": "missed, with an error in a change of 13% (15% among films), against a bar of 10% and 69% for predicting no change", "least_change_taken_as_resolved": "17%"}}}, "atoms_in_the_cell": {"Ga": 5, "In": 3, "O": 66, "Sn": 27}, "density_g_per_cm3": 6.489, "youngs_modulus_gpa": 145.427, "mean_coordination": 5.829, "mean_bond_length_angstrom": 2.057, "formation_energy_ev_per_atom": -1.797, "static_dielectric_constant": 15.552, "refractive_index": 2.105, "tauc_gap_ev": 2.368, "bulk_modulus_gpa": 118.7, "shear_modulus_gpa": 56.114, "electronic_dielectric_constant": 4.225, "hse06_gap_between_levels_at_gamma_ev": 2.305, "failures": [], "structure_from_the_learned_potential": {"cubic_cell_side_angstrom": 10.839, "positions_angstrom": {"Ga": [[7.093, 3.271, 4.837], [7.535, 9.819, 10.294], [3.1, 8.226, 7.064], [5.358, 10.77, 7.927], [3.174, 3.371, 1.927]], "In": [[1.956, 3.037, 7.589], [5.484, 7.81, 9.383], [9.013, 6.257, 4.034]], "O": [[9.306, 2.889, 0.017], [2.223, 4.199, 5.816], [10.636, 2.362, 5.014], [10.101, 6.311, 10.276], [4.64, 0.985, 1.191], [9.94, 5.526, 2.043], [3.625, 7.217, 8.601], [0.248, 0.4, 9.945], [8.061, 7.636, 2.633], [10.687, 2.807, 2.486], [10.765, 2.983, 7.944], [5.18, 6.691, 2.391], [4.139, 9.117, 2.261], [1.286, 5.452, 8.832], [0.072, 5.339, 4.62], [8.045, 1.667, 5.293], [7.122, 7.201, 8.215], [10.326, 0.35, 1.506], [2.384, 1.743, 9.195], [6.686, 3.09, 0.689], [3.641, 0.074, 4.149], [3.677, 4.221, 8.094], [1.029, 8.675, 9.629], [10.342, 7.949, 4.715], [8.318, 1.913, 2.577], [4.825, 3.941, 2.51], [1.934, 7.124, 3.158], [9.059, 8.914, 10.725], [5.255, 3.45, 5.528], [1.437, 7.302, 6.962], [8.062, 6.79, 5.766], [8.433, 1.334, 8.214], [8.174, 3.873, 6.297], [1.119, 0.115, 3.589], [9.001, 10.357, 4.22], [5.692, 1.835, 8.963], [4.862, 8.888, 7.068], [5.151, 5.867, 10.243], [1.862, 4.573, 2.485], [10.756, 7.887, 1.529], [2.486, 8.754, 5.102], [6.538, 9.686, 8.817], [6.523, 8.453, 0.35], [2.279, 1.776, 1.238], [2.816, 2.576, 3.685], [2.079, 10.045, 0.635], [2.698, 1.516, 6.27], [9.848, 5.685, 7.739], [9.709, 8.579, 7.767], [5.505, 0.605, 6.17], [10.756, 0.087, 6.272], [7.869, 4.434, 3.571], [5.657, 8.328, 4.412], [8.117, 4.22, 9.038], [2.593, 6.423, 0.453], [5.82, 5.845, 6.556], [6.712, 10.355, 2.788], [3.421, 6.54, 5.317], [7.538, 9.519, 6.121], [4.066, 10.645, 9.376], [0.818, 3.788, 10.709], [3.782, 3.711, 0.05], [7.436, 0.666, 0.112], [7.644, 5.436, 0.923], [5.996, 1.761, 3.808], [2.281, 9.904, 7.374]], "Sn": [[5.647, 5.05, 1.138], [1.105, 3.647, 4.132], [10.28, 4.427, 9.363], [7.863, 5.5, 7.424], [6.982, 0.056, 4.764], [9.408, 2.163, 6.706], [3.79, 7.722, 3.665], [8.739, 3.783, 1.819], [0.363, 1.955, 0.489], [1.832, 10.686, 5.487], [2.949, 0.03, 2.24], [0.088, 9.566, 0.431], [0.122, 7.24, 8.498], [4.235, 1.812, 4.951], [2.032, 10.49, 9.258], [4.111, 4.922, 6.257], [4.117, 1.813, 10.202], [10.064, 1.009, 3.424], [1.043, 6.161, 1.559], [6.214, 8.451, 2.343], [1.206, 6.958, 5.042], [9.573, 9.306, 5.971], [3.161, 5.478, 9.663], [8.898, 7.081, 0.877], [7.564, 2.344, 9.688], [6.395, 7.83, 6.294], [6.526, 1.34, 1.828]]}}, "structure_relaxed_by_dft": {"cubic_cell_side_angstrom": 10.823, "positions_angstrom": {"Ga": [[7.073, 3.268, 4.828], [7.536, 9.807, 10.264], [3.082, 8.22, 7.066], [5.343, 10.751, 7.911], [3.178, 3.366, 1.924]], "In": [[1.946, 3.037, 7.586], [5.483, 7.791, 9.379], [9.003, 6.249, 4.031]], "O": [[9.289, 2.887, 0.02], [2.227, 4.189, 5.81], [10.617, 2.358, 5.003], [10.066, 6.299, 10.251], [4.63, 0.988, 1.196], [9.933, 5.52, 2.04], [3.627, 7.193, 8.581], [0.247, 0.401, 9.924], [8.051, 7.627, 2.634], [10.677, 2.809, 2.474], [10.741, 2.974, 7.936], [5.165, 6.676, 2.384], [4.133, 9.107, 2.259], [1.29, 5.437, 8.811], [0.076, 5.33, 4.612], [8.019, 1.653, 5.3], [7.122, 7.192, 8.214], [10.304, 0.341, 1.505], [2.387, 1.731, 9.175], [6.653, 3.084, 0.666], [3.647, 0.072, 4.143], [3.682, 4.203, 8.094], [1.029, 8.651, 9.617], [10.333, 7.944, 4.71], [8.306, 1.921, 2.575], [4.839, 3.924, 2.517], [1.925, 7.137, 3.139], [9.062, 8.901, 10.692], [5.246, 3.452, 5.529], [1.423, 7.286, 6.948], [8.054, 6.793, 5.755], [8.418, 1.323, 8.205], [8.167, 3.867, 6.285], [1.116, 0.112, 3.586], [8.979, 10.337, 4.208], [5.678, 1.823, 8.936], [4.844, 8.882, 7.05], [5.145, 5.857, 10.235], [1.871, 4.578, 2.488], [10.736, 7.874, 1.525], [2.488, 8.744, 5.102], [6.529, 9.663, 8.793], [6.545, 8.422, 0.354], [2.271, 1.766, 1.234], [2.814, 2.562, 3.678], [2.081, 10.014, 0.641], [2.681, 1.523, 6.255], [9.837, 5.676, 7.714], [9.698, 8.583, 7.761], [5.489, 0.61, 6.16], [10.722, 0.1, 6.267], [7.85, 4.432, 3.56], [5.652, 8.316, 4.411], [8.101, 4.214, 9.021], [2.586, 6.431, 0.443], [5.811, 5.842, 6.553], [6.698, 10.339, 2.774], [3.413, 6.506, 5.282], [7.52, 9.515, 6.123], [4.063, 10.603, 9.382], [0.819, 3.788, 10.685], [3.768, 3.707, 0.048], [7.428, 0.669, 0.109], [7.642, 5.426, 0.92], [5.983, 1.764, 3.798], [2.264, 9.902, 7.37]], "Sn": [[5.649, 5.036, 1.14], [1.11, 3.64, 4.13], [10.262, 4.422, 9.343], [7.851, 5.494, 7.409], [6.96, 0.049, 4.75], [9.395, 2.143, 6.692], [3.789, 7.708, 3.659], [8.746, 3.786, 1.825], [0.358, 1.956, 0.489], [1.824, 10.671, 5.483], [2.948, 0.035, 2.239], [0.089, 9.551, 0.434], [0.114, 7.228, 8.485], [4.23, 1.811, 4.948], [2.032, 10.467, 9.259], [4.107, 4.919, 6.264], [4.114, 1.808, 10.189], [10.047, 1.003, 3.415], [1.048, 6.157, 1.558], [6.204, 8.437, 2.343], [1.209, 6.949, 5.028], [9.547, 9.293, 5.962], [3.157, 5.466, 9.651], [8.874, 7.083, 0.869], [7.546, 2.345, 9.667], [6.385, 7.825, 6.292], [6.517, 1.346, 1.824]]}}, "run_times": ["r²SCAN response to a field in our DFT code, 4 runs (101 atoms): 27 to 46 s each on one H100."]}